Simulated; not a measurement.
{"material": "amorphous Zr₉₀La₁₀ oxynitride with 50% N", "family": "amorphous high-κ oxides", "design": {"base": "Zr", "second": "La", "second_percent": 10, "third": null, "third_percent": 0, "fourth": null, "fourth_percent": 0, "nitrogen": 50}, "nominal_atomic_percent": {"La": 3.91, "N": 30.47, "O": 30.47, "Zr": 35.16}, "method": "One cell of this glass, which learned potentials quenched from the melt and DFT then relaxed. One cell's values scatter about the glass's. Springs kept the hot anions from pairing. So fast a quench leaves more disorder than a real glass has, and the composition may really crystallise or unmix. VASP then calculated the cells in r²SCAN+rVV10 at one k-point, without spin. A cell counts as relaxed if no force is over 0.15 eV/Å. A learned potential proposes how the ions follow a strain or a field, and directions in which it slides are pinned. That can leave one cell's modulus a fifth too high. The moduli are Voigt's averages, an upper bound. Neighbours are counted within 1.32 times the cation's usual distance to its three nearest anions, and their means are over the cations. The mean bond length averages each kind of bond's median. The formation energy is from the elements' crystals and molecules, whose runs had their own cutoff and k-meshes, with no correction. The electrons' responses are plain r²SCAN's. The spectrum is of independent electrons on a finer mesh, with the empty bands raised by HSE06's shift. Tauc's line is fitted where α is 30,000 to 200,000 per cm, and no gap is given where it ends well below the cells' lowest transitions. The index is at 633 nm, from ε∞ in a finite field, with that spectrum's dispersion.", "check_against_measurements": {"summary": "Against measurements on dense films and bulk glasses of oxides and oxynitrides, this method's mean error, and its root-mean-square error in a change, were: density 1% low and 5% (45 cases); Young's modulus 18% low and 21% (29 cases); index 1% high and 3% (34 cases); dielectric constant κ 3% low and 37% (76 cases); Tauc gap 13% low and 23% (31 cases, and 1 with no value). Over amorphous materials of all sorts, they were 1% high and 2% for 50 bond lengths, and 1% high and 13% for 53 coordination numbers. No formation energy or thermal conductivity was compared.", "properties": {"density": {"bar": "met", "least_change_taken_as_resolved": "12%"}, "Young's modulus": {"bar": "missed, with an error in a change of 21% (23% among films), against a bar of 11% and 64% for predicting no change", "least_change_taken_as_resolved": "26%"}, "refractive index": {"bar": "missed, with an error in a change of 4.1% among films, against a bar of 3.5% and 19% for predicting no change", "least_change_taken_as_resolved": "7%"}, "dielectric constant κ": {"bar": "missed, with an error in a change of 37% (45% among films), against a bar of 15% and 90% for predicting no change", "least_change_taken_as_resolved": "57%"}, "Tauc gap": {"bar": "missed, with an error in a change of 23%, against a bar of 9% and 39% for predicting no change", "least_change_taken_as_resolved": "26%"}, "mean bond length": {"bar": "missed, with an error in a change of 2.7% among films, against a bar of 2% and 22% for predicting no change", "least_change_taken_as_resolved": "4%"}, "mean coordination number": {"bar": "missed, with an error in a change of 13% (15% among films), against a bar of 10% and 69% for predicting no change", "least_change_taken_as_resolved": "17%"}}}, "known_limit": "In the comparison with measurements, five of nine films with much La or Zr had a calculated κ of 1.6 to 1.8 times the measured one, though two of LaLuO₃ had a third too little. So a rise in κ that comes from adding either may not be real.", "atoms_in_the_cell": {"La": 4, "N": 30, "O": 31, "Zr": 35}, "density_g_per_cm3": 5.763, "youngs_modulus_gpa": 146.409, "mean_coordination": 5.923, "mean_bond_length_angstrom": 2.209, "formation_energy_ev_per_atom": -2.655, "static_dielectric_constant": 33.252, "refractive_index": 2.607, "tauc_gap_ev": 3.069, "bulk_modulus_gpa": 141.375, "shear_modulus_gpa": 55.149, "electronic_dielectric_constant": 6.302, "hse06_gap_between_levels_at_gamma_ev": 3.28, "failures": [], "structure_from_the_learned_potential": {"cubic_cell_side_angstrom": 11.03, "positions_angstrom": {"La": [[7.086, 8.069, 9.674], [7.87, 4.678, 10.203], [9.286, 2.928, 1.968], [6.839, 5.55, 2.715]], "N": [[4.911, 1.698, 6.634], [6.709, 1.261, 4.147], [0.958, 9.875, 10.716], [6.089, 0.306, 1.53], [5.078, 1.415, 9.555], [6.635, 6.666, 5.009], [8.163, 3.447, 7.128], [10.3, 9.878, 2.597], [2.276, 6.721, 1.641], [9.577, 9.461, 5.699], [10.881, 7.606, 1.13], [3.835, 10.135, 6.532], [0.339, 3.36, 8.267], [7.428, 9.121, 2.934], [5.036, 7.091, 2.059], [3.652, 6.202, 4.593], [4.539, 7.369, 7.338], [10.089, 1.342, 6.393], [1.848, 4.198, 10.796], [10.987, 6.203, 9.815], [10.399, 0.878, 9.61], [6.867, 9.304, 6.202], [3.509, 1.68, 1.201], [8.391, 4.082, 4.314], [1.204, 9.306, 4.819], [1.523, 6.617, 7.005], [7.219, 6.062, 8.301], [1.284, 1.148, 4.432], [4.663, 9.603, 4.11], [4.38, 9.304, 0.366]], "O": [[9.13, 9.286, 10.988], [0.697, 9.044, 7.93], [9.926, 3.635, 10.862], [5.293, 6.575, 10.178], [9.358, 6.627, 5.867], [5.629, 4.321, 6.704], [2.596, 7.165, 9.546], [3.031, 10.026, 9.121], [2.288, 3.999, 3.229], [0.24, 4.153, 5.232], [1.899, 0.955, 7.26], [4.506, 4.186, 1.114], [8.857, 6.847, 3.272], [2.264, 1.346, 9.822], [0.59, 6.831, 4.296], [9.176, 8.575, 8.475], [2.653, 3.684, 6.1], [9.359, 1.276, 3.689], [8.617, 0.823, 0.915], [10.594, 4.831, 2.309], [7.036, 3.266, 1.449], [7.935, 6.696, 0.57], [3.879, 1.621, 3.936], [7.799, 2.18, 9.488], [5.757, 3.93, 9.519], [7.394, 0.892, 6.888], [3.398, 4.446, 8.746], [7.147, 10.343, 9.189], [5.236, 3.957, 3.611], [0.476, 1.619, 1.323], [2.351, 10.079, 2.278]], "Zr": [[5.34, 2.185, 2.313], [0.617, 2.629, 10.384], [1.425, 5.223, 8.726], [2.949, 10.761, 0.3], [3.652, 5.489, 2.634], [1.121, 8.426, 2.612], [10.669, 10.831, 4.492], [8.31, 2.22, 5.281], [8.04, 8.189, 4.796], [2.114, 2.104, 2.71], [9.992, 5.352, 4.192], [5.376, 9.187, 2.261], [9.565, 2.288, 8.192], [5.045, 5.656, 8.374], [0.057, 8.01, 6.105], [0.612, 5.678, 0.76], [2.848, 8.304, 7.896], [8.375, 10.125, 7.309], [10.45, 10.862, 0.681], [6.304, 2.591, 7.974], [7.786, 0.108, 2.721], [1.928, 5.51, 5.339], [6.804, 0.715, 10.534], [5.762, 10.984, 5.591], [10.712, 8.2, 9.919], [3.816, 7.384, 0.234], [2.836, 10.556, 4.725], [0.933, 10.91, 8.818], [0.904, 2.401, 6.166], [7.615, 5.369, 6.457], [4.907, 7.736, 5.356], [4.429, 3.237, 5.331], [9.003, 8.12, 1.657], [3.765, 0.623, 8.044], [3.866, 3.221, 10.517]]}}, "structure_relaxed_by_dft": {"cubic_cell_side_angstrom": 11.036, "positions_angstrom": {"La": [[7.097, 8.081, 9.687], [7.913, 4.683, 10.199], [9.294, 2.916, 2.0], [6.836, 5.524, 2.701]], "N": [[4.922, 1.702, 6.644], [6.706, 1.252, 4.141], [0.982, 9.914, 10.709], [6.097, 0.315, 1.52], [5.089, 1.429, 9.566], [6.634, 6.659, 5.016], [8.154, 3.443, 7.116], [10.296, 9.843, 2.589], [2.251, 6.704, 1.646], [9.556, 9.457, 5.668], [10.9, 7.578, 1.129], [3.836, 10.134, 6.527], [0.309, 3.383, 8.3], [7.412, 9.103, 2.918], [5.013, 7.1, 2.033], [3.662, 6.224, 4.583], [4.486, 7.34, 7.331], [10.11, 1.314, 6.4], [1.868, 4.205, 10.815], [10.946, 6.189, 9.797], [10.417, 0.912, 9.645], [6.852, 9.283, 6.213], [3.517, 1.676, 1.213], [8.408, 4.067, 4.271], [1.198, 9.307, 4.837], [1.493, 6.632, 7.016], [7.224, 6.082, 8.309], [1.292, 1.15, 4.426], [4.682, 9.597, 4.131], [4.414, 9.306, 0.324]], "O": [[9.169, 9.254, 10.969], [0.709, 9.087, 7.912], [10.031, 3.774, 10.992], [5.262, 6.613, 10.155], [9.353, 6.631, 5.888], [5.631, 4.316, 6.718], [2.5, 7.248, 9.565], [3.042, 10.057, 9.127], [2.319, 3.999, 3.291], [0.243, 4.172, 5.279], [1.906, 1.001, 7.285], [4.517, 4.17, 1.131], [8.852, 6.839, 3.269], [2.284, 1.376, 9.835], [0.586, 6.845, 4.319], [9.231, 8.565, 8.439], [2.656, 3.701, 6.136], [9.347, 1.246, 3.702], [8.621, 0.811, 0.914], [10.635, 4.799, 2.383], [7.055, 3.279, 1.441], [7.927, 6.689, 0.553], [3.884, 1.62, 3.934], [7.833, 2.198, 9.495], [5.765, 3.943, 9.522], [7.394, 0.886, 6.878], [3.39, 4.482, 8.767], [7.189, 10.354, 9.191], [5.259, 3.955, 3.628], [0.473, 1.615, 1.332], [2.399, 10.006, 2.298]], "Zr": [[5.34, 2.194, 2.318], [0.62, 2.653, 10.394], [1.401, 5.242, 8.712], [2.969, 10.764, 0.29], [3.639, 5.512, 2.619], [1.12, 8.365, 2.651], [10.679, 10.811, 4.482], [8.301, 2.218, 5.266], [8.038, 8.186, 4.778], [2.109, 2.126, 2.7], [10.008, 5.352, 4.217], [5.358, 9.175, 2.259], [9.581, 2.274, 8.17], [5.043, 5.658, 8.373], [0.014, 8.016, 6.154], [0.534, 5.624, 0.742], [2.843, 8.351, 7.89], [8.365, 10.119, 7.301], [10.458, 10.872, 0.673], [6.31, 2.595, 7.982], [7.771, 0.089, 2.717], [1.945, 5.526, 5.343], [6.837, 0.725, 10.541], [5.749, 10.97, 5.595], [10.769, 8.19, 9.89], [3.784, 7.401, 0.217], [2.819, 10.549, 4.688], [0.933, 10.947, 8.818], [0.922, 2.4, 6.134], [7.63, 5.384, 6.474], [4.918, 7.737, 5.371], [4.426, 3.238, 5.34], [9.021, 8.104, 1.644], [3.765, 0.637, 8.057], [3.874, 3.235, 10.512]]}}, "run_times": ["melt and quench on the learned potential PET-MAD-S 1.6 (with VASP's single points, to correct its pressure), 6 runs (95 to 100 atoms): 5,279 to 9,713 s each on 4 vCPUs (AMD EPYC).", "r²SCAN+rVV10 relaxation in VASP, 6 runs (95 to 100 atoms): 577 to 1,634 s each on 16 vCPUs (AMD EPYC, Intel Xeon).", "r²SCAN response to a field in VASP, 4 runs (97 to 100 atoms): 2,014 to 3,707 s each on 16 vCPUs (AMD EPYC, Intel Xeon).", "r²SCAN+rVV10 force constants in VASP, 4 runs (97 to 100 atoms): 648 to 979 s each on 16 vCPUs (AMD EPYC, Intel Xeon).", "r²SCAN+rVV10 elastic constants in VASP, 6 runs (95 to 100 atoms): 903 to 1,453 s each on 16 vCPUs (AMD EPYC, Intel Xeon).", "HSE06 levels in VASP, 4 runs (97 to 100 atoms): 395 to 538 s each on 16 vCPUs (AMD EPYC, Intel Xeon).", "r²SCAN optical spectrum in VASP, 4 runs (97 to 100 atoms): 706 to 1,297 s each on 16 vCPUs (AMD EPYC, Intel Xeon)."]}